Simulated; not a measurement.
{"material": "amorphous AlYO₃ on monolayer MoS₂", "family": "amorphous insulators on monolayer channels", "design": {"channel": "MoS2", "host": "Y", "guest": "Al", "share": 0.5, "nitrogen": 0}, "what": "one cell of amorphous AlYO₃", "formula": "Al22Y22O66", "method": "Quenched from the melt with the learned potential PET-MAD, which also gave the vibrations, and relaxed with its cell in r²SCAN (our DFT code). The gap with vibrations is from one snapshot, so its difference from the gap at rest is noisy. A gap is at Γ. It passes over one filled level for every 20 anions, and up to as many empty ones that are spread over fewer than ten atoms. The optical permittivity is from r²SCAN in VASP.", "check_against_measurements": {"summary": "This method failed its check, against 20 barriers for holes by photoemission on MoS₂ and WS₂ of one or more layers. A change of insulator was 1.31 eV off (root mean square), where 0.5 was allowed and predicting no change gives 1.28. The values were 1.0 eV off, and the worst, one each of TiO₂ and ZnO, 2.5 eV. Three changes of channel on silica were 0.95 eV off, against 0.57. Six conduction edges by internal photoemission were from 0.4 eV too low to 1.4 eV too high. These figures are from before hydrogen was tethered to the anions in the melt. The channel's gap, which the barrier for electrons subtracts, is unchecked, as are the density, the permittivity and the bonds.", "properties": {}}, "caveats": ["By our own rule, a cell is partly crystallised if its cations' strongest Bragg peak is over half a perfect crystal's. Glassy ones have 0.15 to 0.4 of it, and some lie between.", "The hybrid's gaps of these glasses can miss those of real films by about 2 eV either way. Silica's is 9.9 eV against a measured 8.9 (Afanas'ev and Stesmans, 2000)."], "quench_ps": 13.8, "partly_crystallised": false, "density_g_cm3": 3.924, "optical_permittivity_zz": 3.146, "gap_ev": {"r2scan": 4.288, "hse06": 5.331, "dielectric_dependent_pbe0": 6.699, "dielectric_dependent_pbe0_with_vibrations": 6.468}, "cations": {"Al": {"anions_around": 4.136, "median_bond_angstrom": 1.778}, "Y": {"anions_around": 6.318, "median_bond_angstrom": 2.307}}, "largest_force_left_ev_angstrom": 0.017, "structure_from_learned_potential": {"lattice_angstrom": [[11.556, 0.0, 0.0], [0.0, 11.556, 0.0], [0.0, 0.0, 11.556]], "sites_fractional": [["Al", 0.9544, 0.026, 0.2977], ["O", 0.9138, 0.8396, 0.0922], ["O", 0.5616, 0.0526, 0.2955], ["Al", 0.3199, 0.3352, 0.4975], ["O", 0.8862, 0.6306, 0.453], ["O", 0.8755, 0.7119, 0.7324], ["O", 0.8039, 0.3008, 0.8675], ["Y", 0.5458, 0.4494, 0.3024], ["O", 0.5661, 0.2869, 0.1967], ["O", 0.7563, 0.5501, 0.1721], ["O", 0.5354, 0.6189, 0.0894], ["O", 0.3296, 0.2016, 0.1978], ["O", 0.2103, 0.8059, 0.4461], ["O", 0.3942, 0.7066, 0.5032], ["Y", 0.5646, 0.7829, 0.991], ["Al", 0.9574, 0.2931, 0.2543], ["Y", 0.2247, 0.4194, 0.2705], ["O", 0.2836, 0.446, 0.595], ["Al", 0.3574, 0.8485, 0.4255], ["Y", 0.3879, 0.1037, 0.354], ["O", 0.9758, 0.4088, 0.3468], ["Al", 0.434, 0.2894, 0.1268], ["Al", 0.7006, 0.9869, 0.8857], ["O", 0.9669, 0.6556, 0.2467], ["Y", 0.7009, 0.1926, 0.2769], ["O", 0.2724, 0.0366, 0.7224], ["O", 0.6947, 0.9351, 0.0258], ["O", 0.0666, 0.754, 0.6001], ["O", 0.7208, 0.1669, 0.6505], ["Y", 0.1041, 0.122, 0.8026], ["Y", 0.432, 0.4974, 0.9693], ["O", 0.5057, 0.6434, 0.8359], ["O", 0.1323, 0.2842, 0.6937], ["O", 0.6678, 0.3325, 0.4047], ["Al", 0.355, 0.2698, 0.8595], ["Al", 0.0603, 0.4047, 0.0278], ["O", 0.6546, 0.8635, 0.8062], ["Y", 0.72, 0.3477, 0.5865], ["O", 0.3475, 0.9766, 0.5155], ["O", 0.3215, 0.9317, 0.2924], ["O", 0.5337, 0.0232, 0.6543], ["Y", 0.3907, 0.0277, 0.8877], ["Al", 0.5837, 0.1643, 0.7371], ["O", 0.0989, 0.5235, 0.733], ["O", 0.5924, 0.3202, 0.7382], ["Al", 0.9923, 0.5571, 0.3657], ["Al", 0.5418, 0.7155, 0.4793], ["Y", 0.6985, 0.6656, 0.7697], ["Y", 0.7654, 0.6698, 0.3116], ["O", 0.3871, 0.4335, 0.1554], ["Al", 0.7906, 0.9118, 0.1389], ["O", 0.9026, 0.3532, 0.6032], ["O", 0.1575, 0.5071, 0.0935], ["Y", 0.056, 0.7032, 0.7822], ["Al", 0.6369, 0.9068, 0.6573], ["Al", 0.1933, 0.6473, 0.0457], ["O", 0.071, 0.7056, 0.9754], ["Al", 0.3887, 0.0842, 0.6259], ["O", 0.1953, 0.2897, 0.419], ["O", 0.2555, 0.1704, 0.9207], ["O", 0.0957, 0.9013, 0.8119], ["O", 0.1447, 0.5704, 0.3799], ["O", 0.0338, 0.0784, 0.983], ["O", 0.7336, 0.6687, 0.9657], ["O", 0.9513, 0.4936, 0.9688], ["O", 0.4438, 0.2908, 0.9782], ["O", 0.7495, 0.4853, 0.7416], ["O", 0.2683, 0.7312, 0.7158], ["O", 0.2667, 0.973, 0.0445], ["O", 0.0381, 0.2959, 0.9193], ["O", 0.4149, 0.8486, 0.8873], ["O", 0.387, 0.4144, 0.3866], ["Y", 0.2273, 0.6278, 0.544], ["O", 0.6111, 0.607, 0.4002], ["Y", 0.0767, 0.8978, 0.0059], ["Y", 0.941, 0.4104, 0.7838], ["Y", 0.1759, 0.1369, 0.0999], ["O", 0.2192, 0.7637, 0.1463], ["O", 0.624, 0.4482, 0.9604], ["Y", 0.0327, 0.2521, 0.5237], ["Y", 0.1963, 0.8905, 0.6335], ["O", 0.9596, 0.1707, 0.3522], ["O", 0.6296, 0.7639, 0.5952], ["O", 0.6995, 0.8329, 0.2356], ["O", 0.7814, 0.9437, 0.6193], ["O", 0.9513, 0.9015, 0.3898], ["O", 0.5885, 0.0877, 0.8725], ["O", 0.078, 0.3049, 0.1543], ["Al", 0.6826, 0.3843, 0.8394], ["Al", 0.2053, 0.4156, 0.7211], ["O", 0.513, 0.8371, 0.3871], ["O", 0.8398, 0.2698, 0.1625], ["Y", 0.0938, 0.8072, 0.3011], ["O", 0.305, 0.4083, 0.8347], ["Al", 0.3696, 0.7165, 0.8285], ["O", 0.3922, 0.202, 0.5229], ["Al", 0.8361, 0.0716, 0.6852], ["Al", 0.5635, 0.9033, 0.2606], ["Y", 0.8789, 0.1903, 0.99], ["Al", 0.3248, 0.8792, 0.149], ["O", 0.0799, 0.9924, 0.2119], ["O", 0.8263, 0.0385, 0.2124], ["O", 0.3037, 0.6416, 0.9458], ["O", 0.8293, 0.0534, 0.841], ["Al", 0.6678, 0.5581, 0.0511], ["O", 0.9809, 0.1017, 0.6451], ["O", 0.4233, 0.1819, 0.7539], ["Y", 0.9068, 0.6474, 0.0626], ["Y", 0.8923, 0.7928, 0.5587], ["O", 0.4759, 0.8695, 0.1375]]}, "structure_after_r2scan": {"lattice_angstrom": [[11.637, 0.147, 0.016], [0.147, 11.556, 0.136], [0.016, 0.136, 11.348]], "sites_fractional": [["Al", 0.9544, 0.0219, 0.2996], ["O", 0.9045, 0.8424, 0.0832], ["O", 0.5639, 0.051, 0.2902], ["Al", 0.3196, 0.3351, 0.4973], ["O", 0.8866, 0.6245, 0.4579], ["O", 0.8819, 0.6852, 0.7397], ["O", 0.807, 0.3104, 0.8538], ["Y", 0.5379, 0.4547, 0.2951], ["O", 0.5584, 0.2881, 0.1988], ["O", 0.7654, 0.5435, 0.1726], ["O", 0.5407, 0.6045, 0.1022], ["O", 0.3269, 0.2012, 0.197], ["O", 0.2118, 0.8084, 0.4506], ["O", 0.3966, 0.7096, 0.5133], ["Y", 0.5642, 0.7773, 0.9964], ["Al", 0.9569, 0.2932, 0.2469], ["Y", 0.2208, 0.4205, 0.2686], ["O", 0.2912, 0.4481, 0.5943], ["Al", 0.3565, 0.8516, 0.4313], ["Y", 0.3929, 0.1041, 0.3547], ["O", 0.9832, 0.4075, 0.3395], ["Al", 0.4288, 0.2892, 0.1261], ["Al", 0.6996, 0.9864, 0.8919], ["O", 0.964, 0.6568, 0.2478], ["Y", 0.6978, 0.193, 0.2736], ["O", 0.2745, 0.0332, 0.7302], ["O", 0.6835, 0.9332, 0.0346], ["O", 0.065, 0.7559, 0.6029], ["O", 0.7222, 0.1644, 0.65], ["Y", 0.1112, 0.1342, 0.8012], ["Y", 0.4349, 0.4963, 0.9665], ["O", 0.5056, 0.6439, 0.837], ["O", 0.1519, 0.2785, 0.6768], ["O", 0.6694, 0.3339, 0.3986], ["Al", 0.3562, 0.2703, 0.8615], ["Al", 0.064, 0.4083, 0.0139], ["O", 0.6586, 0.864, 0.8096], ["Y", 0.7206, 0.346, 0.5807], ["O", 0.3437, 0.9793, 0.5196], ["O", 0.3212, 0.9379, 0.2942], ["O", 0.5365, 0.025, 0.6505], ["Y", 0.3913, 0.0274, 0.8953], ["Al", 0.5821, 0.1632, 0.7343], ["O", 0.1025, 0.5242, 0.7204], ["O", 0.5889, 0.3181, 0.7332], ["Al", 0.9927, 0.5549, 0.3672], ["Al", 0.5421, 0.7164, 0.4838], ["Y", 0.6961, 0.6665, 0.7705], ["Y", 0.762, 0.6583, 0.316], ["O", 0.3792, 0.4334, 0.1489], ["Al", 0.7861, 0.9117, 0.1443], ["O", 0.9039, 0.3584, 0.5966], ["O", 0.154, 0.5066, 0.0911], ["Y", 0.0635, 0.7001, 0.7888], ["Al", 0.6418, 0.9098, 0.6574], ["Al", 0.1965, 0.6482, 0.053], ["O", 0.0749, 0.7118, 0.9843], ["Al", 0.3877, 0.0833, 0.629], ["O", 0.1969, 0.2914, 0.4172], ["O", 0.258, 0.174, 0.9285], ["O", 0.0876, 0.9003, 0.8102], ["O", 0.1416, 0.5764, 0.3828], ["O", 0.0377, 0.0892, 0.9806], ["O", 0.7302, 0.6656, 0.9675], ["O", 0.9555, 0.5045, 0.9587], ["O", 0.4497, 0.2905, 0.9761], ["O", 0.7347, 0.4881, 0.7272], ["O", 0.2639, 0.7345, 0.7209], ["O", 0.2624, 0.9668, 0.0447], ["O", 0.0393, 0.3087, 0.8981], ["O", 0.4182, 0.8483, 0.8883], ["O", 0.3828, 0.4154, 0.3817], ["Y", 0.2291, 0.6302, 0.5496], ["O", 0.6066, 0.6038, 0.4045], ["Y", 0.0667, 0.9037, 0.0042], ["Y", 0.9284, 0.4399, 0.7696], ["Y", 0.1753, 0.1299, 0.1081], ["O", 0.2275, 0.7546, 0.1602], ["O", 0.6274, 0.4465, 0.9574], ["Y", 0.0348, 0.2538, 0.5193], ["Y", 0.1873, 0.8971, 0.6361], ["O", 0.9687, 0.1683, 0.3462], ["O", 0.6368, 0.7676, 0.594], ["O", 0.6999, 0.8274, 0.2426], ["O", 0.788, 0.9422, 0.6255], ["O", 0.9533, 0.8983, 0.3967], ["O", 0.5872, 0.0869, 0.8734], ["O", 0.0722, 0.3025, 0.1403], ["Al", 0.6778, 0.3842, 0.8312], ["Al", 0.2066, 0.4125, 0.717], ["O", 0.5105, 0.8397, 0.391], ["O", 0.8372, 0.2694, 0.1587], ["Y", 0.0929, 0.797, 0.3075], ["O", 0.3005, 0.4086, 0.8373], ["Al", 0.3698, 0.7203, 0.8304], ["O", 0.3943, 0.2014, 0.5221], ["Al", 0.8401, 0.071, 0.6897], ["Al", 0.5636, 0.9018, 0.2611], ["Y", 0.8842, 0.2018, 0.9815], ["Al", 0.3228, 0.8746, 0.1547], ["O", 0.0749, 0.9816, 0.2086], ["O", 0.8239, 0.0351, 0.2186], ["O", 0.3059, 0.6431, 0.9501], ["O", 0.8274, 0.0539, 0.8493], ["Al", 0.6731, 0.5494, 0.0531], ["O", 0.9828, 0.1056, 0.6483], ["O", 0.4213, 0.1809, 0.7545], ["Y", 0.906, 0.6507, 0.0621], ["Y", 0.892, 0.7863, 0.5624], ["O", 0.4736, 0.8626, 0.1415]]}, "run_times": ["r²SCAN and HSE06 on the channel in our DFT code, 2 runs (3 to 12 atoms): 8 to 30 s each on 16 vCPUs (AMD EPYC, Intel Xeon).", "melt, quench and vibrations of the glass with PET-MAD, 6 runs (110 atoms): 1,494 to 2,301 s each on 4 vCPUs (AMD EPYC).", "r²SCAN relaxation of the glass in our DFT code, 6 runs (110 atoms): 90 to 662 s each on 16 vCPUs (AMD EPYC, Intel Xeon).", "levels of the glass in our DFT code, once with HSE06 and twice with dielectric-dependent PBE0, 6 runs (110 atoms): 173 to 328 s each on 16 vCPUs (AMD EPYC, Intel Xeon).", "melt and quench of the film with PET-MAD, 16 runs (132 atoms): 1,125 to 2,177 s each on 4 vCPUs (AMD EPYC, Intel Xeon).", "relaxation of the sheet on the film with PET-MAD and D3, 16 runs (168 atoms): 234 to 1,370 s each on 4 vCPUs (AMD EPYC, Intel Xeon).", "r²SCAN+rVV10 relaxation of the stack in our DFT code, 16 runs (168 atoms): 54 to 119 s each on 16 vCPUs (AMD EPYC)."]}